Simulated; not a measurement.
{"property": "how strain changes a hop's barrier", "host": "zircon-type HfSiO4", "formula": "HfSiO4", "defect": "an interstitial Ti", "symbol": "Ti_i", "method": "Plane-wave PAW DFT, in a supercell of 180 sites with one k-point away from Γ, Gaussian smearing of 0.01 eV and no symmetry, at 0 K and without vibrations, dispersion or spin–orbit coupling. The starts are the lowest form and the highest saddle of the lowest path for long-range travel that a search with elastic bands had found in r²SCAN, without strain and with an older build. r²SCAN relaxed the atoms to 0.005 eV/Å without strain, and to 0.01 at each strain of the series. The saddle, to twice those forces, came from a minimum-mode search that tested its curvature and order once but not its ends, and was mostly followed by relaxations across that mode and our own Newton steps along it. HSE06 and PBEsol each moved the atoms again, without strain. Each method has its own lattice and elastic constants, and its cutoff's middle is 570 eV in r²SCAN, 510 eV in HSE06 and 510 eV in PBEsol. Each relaxed cell was searched for lower electronic states, with an open shell's net spin held. A strained one starts from the unstrained structure and magnetic order, so another form may come lower under strain. Dipoles come from the stress less the perfect supercell's, averaged over the defect's own symmetry. Charged formation energies have Kumagai and Oba's correction, with r²SCAN's static permittivity and its slope in the strain. Their dipoles take the band edge's own slope, in place of the program's estimated offset. A barrier is a plain difference of energies.", "known_error": "This kind missed its check against measurements. The main methods missed five measured migration volumes, all small, by 93% of their mean size on average. Only one was in a host with a gap, germanium, where r²SCAN has the right sign but over twice the size. No saddle's anisotropy was checked. A migration volume can depend on the supercell's size, mostly in oxides and Ge. In r²SCAN a larger supercell changed 13 of 77 migration volumes by over 10% and 0.5 Å³, with a median of 19% among those. Ten of them were among the 32 in oxides, and two among the five in Ge.", "definitions": "Strain and stress are positive in tension. The conventional cell's a lies along x and its b in the plane of x and y, and tensors are listed as xx, yy, zz, yz, xz and xy. The elastic dipole is minus the formation energy's slope in the strain, with the atoms' chemical potentials fixed. The relaxation volume is that energy's slope in the pressure, where 1 Å³ is 6.24 meV/GPa. It's the crystal's change of volume at a fixed number of sites. An atom's listed neighbours are only its nearest, and may leave out bonds that are over about a tenth longer. A charged defect's values depend on where its electrons go, and have the Fermi level tied to the valence band's top unless they name the conduction band. Where a strain splits either edge, dipoles and slopes take its mean. The barrier is the saddle's energy over the lowest form's, which needn't lie beside it, and leaves out the defect's formation. The migration dipole is the saddle's less the mean over the lowest form's orientations, and a positive migration volume means that pressure raises the barrier. Under biaxial strain the crystal is a film on the named plane with a free face, and under uniaxial stress a bar along the named direction with free sides, both by linear elasticity. Slopes are for the printed orientation under each equivalent plane or direction. The series takes at each sign the one that lowers the energy most, as if the defect could turn, and does so for the form and the saddle separately, so it gives the easiest copy of this hop, which needn't be enough for long-range travel. The barrier's slopes hold only while a strain splits the lowest form's orientations by less than kT.", "notes": ["This charge needn't be the stable one at a given Fermi level.", "Without strain, one such path runs only along one line, or any equivalent one, and the search found none as low that spreads further.", "All the methods share a supercell and k-point that needn't have the host's symmetry. Where an unpaired electron has nearly equal orbitals to choose from, that can pick one or turn the dipole."], "host_crystal": {"space_group": "I4_1/amd", "a_b_c_Å": {"r²SCAN": [6.581, 6.581, 5.971], "HSE06": [6.591, 6.591, 5.958], "PBEsol": [6.582, 6.582, 5.965]}, "volume_per_atom_Å3": {"r²SCAN": 10.78, "HSE06": 10.78, "PBEsol": 10.77}, "bulk_modulus_GPa": {"r²SCAN": 235, "HSE06": 231, "PBEsol": 226}, "elastic_constants_in_r²SCAN_GPa": {"C11": 448, "C12": 69, "C13": 156, "C33": 501, "C44": 117, "C66": 53}, "band_gap_eV": {"r²SCAN": 5.99, "HSE06": 7.24, "PBEsol": 5.37}, "gap_under_pressure_meV_per_GPa": {"r²SCAN": 24.8, "HSE06": 24.6, "PBEsol": 22.8}}, "lowest_form": {"charge": 2, "net_spin_μB": 2, "structure_in_r²SCAN": {"point_group_within_0.04_Å": "2", "in_words": "One Ti lies between the sites, with 6 O at 2.03 to 2.10 Å, 2 Si at 2.58 Å and 2 Hf at 2.72 to 2.73 Å. The host's other largest moves are O by 0.35 Å, O by 0.34 Å, O by 0.33 Å and O by 0.33 Å. The largest moments, in μB, are 1.29 on Ti, 0.16 on Hf and 0.15 on Hf.", "nearest_atoms_Å": ["Ti 0.00 0.00 0.00", "O 1.97 -0.38 0.29", "O -1.97 -0.38 -0.30", "O -0.45 1.68 1.14", "O 0.44 1.68 -1.15", "O -0.39 -1.41 1.51", "O 0.38 -1.41 -1.51", "Si -1.83 -1.66 0.74", "Si 1.83 -1.66 -0.75", "Hf 1.81 1.87 0.80", "Hf -1.81 1.87 -0.81"]}, "Bader_charges_and_volumes_in_r²SCAN": "Ti +1.62 e and 8.3 Å³; the perfect host's Hf +2.81 e and 9.4 Å³; the perfect host's O -1.53 e and 13.1 Å³; the perfect host's Si +3.32 e and 2.8 Å³", "elastic_dipole_eV": {"r²SCAN": [24.9, 13.2, 10.3, 0.0, -3.1, 0.0], "HSE06": [24.5, 12.7, 10.0, 0.0, -2.9, 0.0], "PBEsol": [23.1, 10.9, 10.2, 0.0, -3.1, 0.0]}, "relaxation_volume_Å3": {"r²SCAN": 11.6, "HSE06": 11.6, "PBEsol": 11.0}, "relaxation_volume_with_the_Fermi_level_at_the_conduction_band_Å3": {"r²SCAN": 19.6, "HSE06": 19.5, "PBEsol": 18.3}}, "saddle": {"charge": 2, "net_spin_μB": 2, "structure_in_r²SCAN": {"point_group_within_0.04_Å": "1", "in_words": "One Ti lies between the sites, with 4 O at 1.98 to 2.05 Å, 1 O at 2.25 Å, 1 O at 2.42 Å, 1 Si at 2.59 Å, 1 Hf at 2.61 Å and 1 Si at 2.83 Å. The host's other largest moves are Hf by 0.32 Å. The largest moments, in μB, are 1.34 on Ti and 0.20 on Hf.", "nearest_atoms_Å": ["Ti 0.00 0.00 0.00", "O -1.88 -0.52 -0.32", "O 0.54 1.84 0.57", "O 1.78 -0.46 -0.84", "O 0.49 -1.68 1.08", "O -0.41 1.48 -1.65", "O -1.44 0.43 1.90", "Si 1.85 -1.81 0.14", "Hf -1.82 1.87 0.14", "Si -1.72 -1.77 -1.38"]}, "Bader_charges_and_volumes_in_r²SCAN": "Ti +1.60 e and 8.7 Å³", "elastic_dipole_eV": {"r²SCAN": [22.1, 21.1, 6.3, 2.0, 3.4, 1.7], "HSE06": [22.0, 21.1, 6.2, 2.0, 3.3, 1.8], "PBEsol": [20.2, 18.9, 6.0, 1.8, 3.6, 1.4]}, "relaxation_volume_Å3": {"r²SCAN": 12.3, "HSE06": 12.6, "PBEsol": 11.6}, "relaxation_volume_with_the_Fermi_level_at_the_conduction_band_Å3": {"r²SCAN": 20.3, "HSE06": 20.5, "PBEsol": 19.0}}, "hop": {"largest_moves_between_its_ends": "Ti by (0.1, 0.1, 1.5) Å", "barrier_eV": {"r²SCAN": 0.28, "HSE06": 0.29, "PBEsol": 0.32}, "migration_dipole_eV": {"r²SCAN": [3.1, 2.0, -3.9, 2.0, 3.4, 1.7], "HSE06": [3.5, 2.5, -3.8, 2.0, 3.3, 1.8], "PBEsol": [3.1, 1.8, -4.2, 1.8, 3.6, 1.4]}, "migration_volume_Å3": {"r²SCAN": 0.7, "HSE06": 1.0, "PBEsol": 0.7}, "slopes_of_the_barrier": {"meV_per_%_of_biaxial_strain": {"(0 0 1)": {"r²SCAN": -75, "HSE06": -82, "PBEsol": -76}}, "meV_per_%_of_strain_under_uniaxial_stress": {"[1 0 0]": {"r²SCAN": -41, "HSE06": -44, "PBEsol": -43}, "[0 1 0]": {"r²SCAN": -30, "HSE06": -34, "PBEsol": -29}}}, "classical_rates_with_an_assumed_prefactor_of_1e13_per_s": {"at_400_°C": {"log10_of_hops_per_s": {"r²SCAN": 10.9, "HSE06": 10.8, "PBEsol": 10.6}, "factor_at_1_GPa_of_pressure": {"r²SCAN": 0.93, "HSE06": 0.89, "PBEsol": 0.93}, "range_of_the_methods_in_decades": 0.3}}}, "agreement_of_the_methods": "Each of the defect's volumes and slopes has 3 methods. Of the 8 that aren't close to zero, they agree on every sign, and their range is a median 8% of the largest size.", "series_in_r²SCAN": {"hydrostatic_pressure": {"volume_change_%": [-1.5, 0.0, 1.5], "pressure_GPa": [3.67, 0.0, -3.39], "lowest_form": {"mean_distance_from_Ti_to_its_6_nearest_O_Å": [2.066, 2.072, 2.078]}, "saddle": {"mean_distance_from_Ti_to_its_4_nearest_O_Å": [2.009, 2.014, 2.021]}, "barrier_eV": [0.294, 0.279, 0.262]}, "biaxial_strain_on_(0 0 1)": {"strain_%": [-2.0, -1.0, 0.0, 1.0, 2.0], "stress_GPa": [-9.27, -4.41, 0.0, 3.98, 7.53], "volume_change_per_unit_strain": 1.38, "lowest_form": {"mean_distance_from_Ti_to_its_6_nearest_O_Å": [2.055, 2.063, 2.072, 2.081, 2.092]}, "saddle": {"mean_distance_from_Ti_to_its_4_nearest_O_Å": [1.997, 2.004, 2.014, 2.026, 2.04]}, "barrier_eV": [0.431, 0.355, 0.279, 0.204, 0.133]}, "uniaxial_stress_along_[1 0 0]_unless_another_is_named": {"strain_%": [-1.0, 0.0, 1.0], "stress_GPa": [-4.13, 0.0, 3.83], "volume_change_per_unit_strain": 0.65, "lowest_form": {"direction": ["[0 1 0]", null, "[1 0 0]"], "mean_distance_from_Ti_to_its_6_nearest_O_Å": [2.067, 2.072, 2.075]}, "saddle": {"direction": ["[0 1 0]", null, "[1 0 0]"], "mean_distance_from_Ti_to_its_4_nearest_O_Å": [2.008, 2.014, 2.019]}, "barrier_eV": [0.374, 0.279, 0.294]}}, "run_times": ["r²SCAN relaxation and search for lower states of the perfect supercell, in the DFT code (180 atoms): 201 s on 16 vCPUs (AMD EPYC).", "r²SCAN relaxation and search for lower states, in the DFT code (181 atoms): 479 s on 16 vCPUs (AMD EPYC).", "r²SCAN relaxations and searches for lower states under strain of the perfect supercell, in the DFT code, 4 runs (180 atoms): 239 to 641 s each on 16 vCPUs (AMD EPYC).", "r²SCAN relaxations and searches for lower states under strain, in the DFT code (181 atoms): 2,928 s on 16 vCPUs (AMD EPYC).", "r²SCAN saddle search and search for lower states, in the DFT code (181 atoms): 1,186 s on 16 vCPUs (AMD EPYC).", "r²SCAN saddle searches and searches for lower states under strain, in the DFT code (181 atoms): 3,254 s on 16 vCPUs (Intel Xeon).", "HSE06 relaxation and search for lower states of the perfect supercell, in the DFT code (180 atoms): 38 s on one H200.", "HSE06 relaxation and search for lower states, in the DFT code (181 atoms): 65 s on one H200.", "HSE06 saddle search and search for lower states, in the DFT code (181 atoms): 38 s on one H200.", "PBEsol relaxation and search for lower states of the perfect supercell, in the DFT code (180 atoms): 111 s on 8 vCPUs (AMD EPYC).", "PBEsol relaxation and search for lower states, in the DFT code (181 atoms): 352 s on 8 vCPUs (AMD EPYC).", "PBEsol saddle search and search for lower states, in the DFT code (181 atoms): 374 s on 8 vCPUs (AMD EPYC)."]}